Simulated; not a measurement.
{"property": "how strain changes a hop's barrier", "host": "zinc-blende ZnTe", "formula": "ZnTe", "defect": "Al on a site of Zn paired with a vacancy of Zn", "symbol": "Al_Zn–v_Zn", "method": "Plane-wave PAW DFT, in a supercell of 256 sites with one k-point away from Γ, Gaussian smearing of 0.01 eV and no symmetry, at 0 K and without vibrations, dispersion or spin–orbit coupling. The starts are the lowest form and the highest saddle of the lowest path for long-range travel that a search with elastic bands had found in r²SCAN, without strain and with an older build. That path keeps the vacancy within 6.0 Å of the guest. r²SCAN relaxed the atoms to 0.005 eV/Å without strain, and to 0.01 at each strain of the series. The saddle, to twice those forces, came from a minimum-mode search that tested its curvature and order once but not its ends, and was mostly followed by relaxations across that mode and our own Newton steps along it. HSE06 and PBEsol each moved the atoms again, without strain. Each method has its own lattice and elastic constants, and its cutoff's middle is 450 eV in r²SCAN, 390 eV in HSE06 and 390 eV in PBEsol. Each relaxed cell was searched for lower electronic states. A strained one starts from the unstrained structure and magnetic order, so another form may come lower under strain. Dipoles come from the stress less the perfect supercell's, averaged over the defect's own symmetry. Charged formation energies have Kumagai and Oba's correction, with r²SCAN's static permittivity and its slope in the strain. Their dipoles take the band edge's own slope, in place of the program's estimated offset. A barrier is a plain difference of energies.", "known_error": "This kind missed its check against measurements. The main methods missed five measured migration volumes, all small, by 93% of their mean size on average. Only one was in a host with a gap, germanium, where r²SCAN has the right sign but over twice the size. No saddle's anisotropy was checked. A migration volume can depend on the supercell's size, mostly in oxides and Ge. In r²SCAN a larger supercell changed 13 of 77 migration volumes by over 10% and 0.5 Å³, with a median of 19% among those. Ten of them were among the 32 in oxides, and two among the five in Ge.", "definitions": "Strain and stress are positive in tension. The conventional cell's a lies along x and its b in the plane of x and y, and tensors are listed as xx, yy, zz, yz, xz and xy. The elastic dipole is minus the formation energy's slope in the strain, with the atoms' chemical potentials fixed. The relaxation volume is that energy's slope in the pressure, where 1 Å³ is 6.24 meV/GPa. It's the crystal's change of volume at a fixed number of sites. An atom's listed neighbours are only its nearest, and may leave out bonds that are over about a tenth longer. So these volumes and the series leave out the new site that a vacancy's atom may take elsewhere, which its formation volume and enthalpy would include. A charged defect's values depend on where its electrons go, and have the Fermi level tied to the valence band's top unless they name the conduction band. Where a strain splits either edge, dipoles and slopes take its mean. The barrier is the saddle's energy over the lowest form's, which needn't lie beside it, and leaves out the defect's formation. The migration dipole is the saddle's less the mean over the lowest form's orientations, and a positive migration volume means that pressure raises the barrier. Under biaxial strain the crystal is a film on the named plane with a free face, and under uniaxial stress a bar along the named direction with free sides, both by linear elasticity. Slopes are for the printed orientation under each equivalent plane or direction. The series takes at each sign the one that lowers the energy most, as if the defect could turn, and does so for the form and the saddle separately, so it gives the easiest copy of this hop, which needn't be enough for long-range travel. The barrier's slopes hold only while a strain splits the lowest form's orientations by less than kT.", "notes": ["This charge needn't be the stable one at a given Fermi level.", "The series changes the barrier by more than the margin at which the search met another saddle on this path. No such rival was strained, so at the larger strains this needn't be the barrier to travel."], "host_crystal": {"space_group": "F-43m", "a_b_c_Å": {"r²SCAN": [6.114, 6.114, 6.114], "HSE06": [6.146, 6.146, 6.146], "PBEsol": [6.066, 6.066, 6.066]}, "volume_per_atom_Å3": {"r²SCAN": 28.57, "HSE06": 29.02, "PBEsol": 27.9}, "bulk_modulus_GPa": {"r²SCAN": 50, "HSE06": 48, "PBEsol": 50}, "elastic_constants_in_r²SCAN_GPa": {"C11": 72, "C12": 39, "C44": 34}, "band_gap_eV": {"r²SCAN": 1.8, "HSE06": 2.16, "PBEsol": 1.24}, "gap_under_pressure_meV_per_GPa": {"r²SCAN": 101.0, "HSE06": 109.3, "PBEsol": 94.1}}, "lowest_form": {"charge": -1, "net_spin_μB": 0, "structure_in_r²SCAN": {"point_group_within_0.04_Å": "m", "in_words": "One Al has 4 Te at 2.59 to 2.67 Å, and lies on a site of Zn, which in the perfect crystal has 4 neighbours at a mean 2.65 Å. A site of Zn, which in the perfect crystal has 4 neighbours at a mean 2.65 Å, is empty, with 4 Te at 2.47 to 2.52 Å from its middle.", "nearest_atoms_Å": ["Al -1.51 -1.51 -0.03", "Te 2.95 0.09 1.46", "Te 0.09 2.95 1.46", "Te 2.94 2.94 -1.40", "Te 0.05 0.05 -1.40", "Te -3.08 -3.08 -1.50", "Te -0.01 -3.04 1.55", "Te -3.04 -0.01 1.55"]}, "Bader_charges_and_volumes_in_r²SCAN": "Al +2.01 e and 8.6 Å³; the perfect host's Te -0.61 e and 40.1 Å³; the perfect host's Zn +0.61 e and 17.0 Å³", "elastic_dipole_eV": {"r²SCAN": [-4.1, -4.1, -4.4, 0.0, 0.0, 0.2], "HSE06": [-4.3, -4.3, -4.6, 0.0, 0.0, 0.3], "PBEsol": [-5.4, -5.4, -5.6, 0.0, 0.0, 0.2]}, "relaxation_volume_Å3": {"r²SCAN": -13.4, "HSE06": -14.8, "PBEsol": -17.5}, "relaxation_volume_with_the_Fermi_level_at_the_conduction_band_Å3": {"r²SCAN": -29.6, "HSE06": -32.3, "PBEsol": -32.6}}, "saddle": {"charge": -1, "net_spin_μB": 0, "structure_in_r²SCAN": {"point_group_within_0.04_Å": "mm2", "in_words": "One Al lies between the sites, with 1 Te at 2.54 Å and 4 Te at 2.92 to 2.93 Å. A site of Zn, which in the perfect crystal has 4 neighbours at a mean 2.65 Å, is empty, with 3 Te at 2.44 to 2.53 Å and 1 Te at 2.80 Å from its middle. A site of Zn, which in the perfect crystal has 4 neighbours at a mean 2.65 Å, is empty, with 3 Te at 2.44 to 2.53 Å and 1 Te at 2.79 Å from its middle.", "nearest_atoms_Å": ["Al 0.00 0.00 0.51", "Te -2.93 -2.93 -1.68", "Te 2.93 2.93 -1.68", "Te 0.03 -2.83 1.26", "Te 2.83 -0.03 1.26", "Te -2.83 0.03 1.26", "Te -0.03 2.83 1.26", "Te 0.00 0.00 -2.03"]}, "Bader_charges_and_volumes_in_r²SCAN": "Al +1.84 e and 9.9 Å³", "elastic_dipole_eV": {"r²SCAN": [-8.3, -8.3, -2.2, 0.0, 0.0, -1.0], "HSE06": [-8.7, -8.7, -2.6, 0.0, 0.0, -0.9], "PBEsol": [-9.3, -9.3, -4.0, 0.0, 0.0, -1.3]}, "relaxation_volume_Å3": {"r²SCAN": -20.1, "HSE06": -22.5, "PBEsol": -24.0}, "relaxation_volume_with_the_Fermi_level_at_the_conduction_band_Å3": {"r²SCAN": -36.3, "HSE06": -40.0, "PBEsol": -39.1}}, "hop": {"largest_moves_between_its_ends": "Al by (3.0, 3.0, 0.0) Å", "barrier_eV": {"r²SCAN": 1.51, "HSE06": 1.54, "PBEsol": 1.3}, "migration_dipole_eV": {"r²SCAN": [-4.1, -4.1, 2.0, 0.0, 0.0, -1.0], "HSE06": [-4.3, -4.3, 1.7, 0.0, 0.0, -0.9], "PBEsol": [-3.8, -3.8, 1.5, 0.0, 0.0, -1.3]}, "migration_volume_Å3": {"r²SCAN": -6.7, "HSE06": -7.7, "PBEsol": -6.5}, "slopes_of_the_barrier": {"meV_per_%_of_biaxial_strain": {"(0 0 1)": {"r²SCAN": 103, "HSE06": 105, "PBEsol": 92}, "(0 1 0), (1 0 0)": {"r²SCAN": -23, "HSE06": -21, "PBEsol": -19}}, "meV_per_%_of_strain_under_uniaxial_stress": {"[1 1 0]": {"r²SCAN": 61, "HSE06": 61, "PBEsol": 59}, "[1 -1 0]": {"r²SCAN": 41, "HSE06": 42, "PBEsol": 32}, "[1 0 -1], [0 1 1], [0 1 -1], [1 0 1]": {"r²SCAN": -11, "HSE06": -10, "PBEsol": -9}}}, "classical_rates_with_an_assumed_prefactor_of_1e13_per_s": {"at_400_°C": {"log10_of_hops_per_s": {"r²SCAN": 1.7, "HSE06": 1.4, "PBEsol": 3.3}, "factor_at_1_GPa_of_pressure": {"r²SCAN": 2.0, "HSE06": 2.3, "PBEsol": 2.0}, "range_of_the_methods_in_decades": 1.9}}}, "agreement_of_the_methods": "Each of the defect's volumes and slopes has 3 methods. Of the 10 that aren't close to zero, they agree on every sign, and their range is a median 16% of the largest size.", "series_in_r²SCAN": {"hydrostatic_pressure": {"volume_change_%": [-1.5, 0.0, 1.5], "pressure_GPa": [0.77, 0.0, -0.72], "lowest_form": {"mean_distance_from_Al_to_its_4_nearest_Te_Å": [2.637, 2.647, 2.657], "mean_distance_from_an_empty_site_of_Zn_to_its_neighbours_Å": [2.447, 2.484, 2.521]}, "saddle": {"mean_distance_from_Al_to_its_1_nearest_Te_Å": [2.535, 2.541, 2.547], "mean_distance_from_an_empty_site_of_Zn_to_its_neighbours_Å": [2.549, 2.575, 2.601]}, "barrier_eV": [1.474, 1.507, 1.537]}, "biaxial_strain_on_(0 0 1)_unless_another_is_named": {"strain_%": [-2.0, -1.0, 0.0, 1.0, 2.0], "stress_GPa": [-1.47, -0.71, 0.0, 0.66, 1.27], "volume_change_per_unit_strain": 0.91, "lowest_form": {"plane": ["(0 1 0)", "(0 1 0)", null, "(0 0 1)", "(0 0 1)"], "mean_distance_from_Al_to_its_4_nearest_Te_Å": [2.634, 2.64, 2.647, 2.652, 2.657], "mean_distance_from_an_empty_site_of_Zn_to_its_neighbours_Å": [2.443, 2.463, 2.484, 2.508, 2.533]}, "saddle": {"plane": ["(0 0 1)", "(0 0 1)", null, "(0 1 0)", "(0 1 0)"], "mean_distance_from_Al_to_its_1_nearest_Te_Å": [2.547, 2.544, 2.541, 2.548, 2.554], "mean_distance_from_an_empty_site_of_Zn_to_its_neighbours_Å": [2.546, 2.561, 2.575, 2.592, 2.612]}, "barrier_eV": [1.303, 1.405, 1.507, 1.482, 1.444]}, "uniaxial_stress_along_[1 1 0]_unless_another_is_named": {"strain_%": [-1.0, 0.0, 1.0], "stress_GPa": [-0.69, 0.0, 0.66], "volume_change_per_unit_strain": 0.45, "lowest_form": {"direction": ["[0 1 1]", null, "[1 1 0]"], "mean_distance_from_Al_to_its_4_nearest_Te_Å": [2.644, 2.647, 2.649], "mean_distance_from_an_empty_site_of_Zn_to_its_neighbours_Å": [2.474, 2.484, 2.496]}, "saddle": {"direction": ["[1 1 0]", null, "[1 0 -1]"], "mean_distance_from_Al_to_its_1_nearest_Te_Å": [2.543, 2.541, 2.545], "mean_distance_from_an_empty_site_of_Zn_to_its_neighbours_Å": [2.566, 2.575, 2.583]}, "barrier_eV": [1.446, 1.507, 1.497]}}, "run_times": ["r²SCAN relaxation and search for lower states of the perfect supercell, in the DFT code (256 atoms): 494 s on 32 vCPUs (AMD EPYC).", "r²SCAN relaxation and search for lower states, in the DFT code (255 atoms): 781 s on 32 vCPUs (Intel Xeon 6975P-C).", "r²SCAN relaxations and searches for lower states under strain of the perfect supercell, in the DFT code, 6 runs (256 atoms): 1,006 to 2,135 s each on 32 vCPUs (AMD EPYC 9755, Intel Xeon 6975P-C).", "r²SCAN relaxations and searches for lower states under strain, in the DFT code (255 atoms): 5,884 s on 32 vCPUs (AMD EPYC 9755).", "r²SCAN saddle search and search for lower states, in the DFT code (255 atoms): 3,268 s on 32 vCPUs (Intel Xeon 6975P-C).", "r²SCAN saddle searches and searches for lower states under strain, in the DFT code (255 atoms): 4,432 s on 32 vCPUs (Intel Xeon 6975P-C).", "HSE06 relaxation and search for lower states of the perfect supercell, in the DFT code (256 atoms): 110 s on one H100.", "HSE06 relaxation and search for lower states, in the DFT code (255 atoms): 121 s on one H100.", "HSE06 saddle search and search for lower states, in the DFT code (255 atoms): 119 s on one H100.", "PBEsol relaxation and search for lower states of the perfect supercell, in the DFT code (256 atoms): 418 s on 32 vCPUs (AMD EPYC 9755).", "PBEsol relaxation and search for lower states, in the DFT code (255 atoms): 406 s on 32 vCPUs (Intel Xeon 6975P-C).", "PBEsol saddle search and search for lower states, in the DFT code (255 atoms): 378 s on 32 vCPUs (Intel Xeon 6975P-C)."]}